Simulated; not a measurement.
{"formula": "Rb2KFeF6", "space_group": "Fm-3m", "property": "surface energy and band edges", "of": {"face": "(1 0 0)", "termination": "half a plane of Rb, with F at 0.28 Å beneath it as cut"}, "method": {"name": "r²SCAN+U (U = 2.5 eV on Fe) on a slab, with HSE06 for the band edges that are marked so", "program": "dft", "known_error": "Magnets with a gap are untested, and on ten faces of other crystals ionisation energies were on average 0.8 eV too low in r²SCAN and 0.4 eV off in HSE06, and up to 1.7 and 1.1 too low. No slab in those tests had a U."}, "notes": ["The slab was started in the crystal's magnetic order, and no other was tried at the face.", "The moments are sizes, for each element's outermost atoms, however deep those lie. Each is within a sphere whose radius is about 0.4 of its atom's shortest bond, so a change in that bond at the face changes the value by that alone.", "The cut leaves half of one plane on each side, and a face that ends in a whole plane can have very different values.", "The cut breaks 30.5 Rb–F (3.15 Å) and 5.1 K–F (2.50 Å) bonds per nm², for the two new faces together.", "With a U, the d or f electrons at a face may have several states, and no other was sought.", "The slab is bare and stoichiometric. A learned potential (PET-OMat) chose its cut and starting positions, from which r²SCAN+U relaxed it, with its middle held. A reconstruction may have been missed.", "The remaining notes are on the crystal's structure and ground state.", "In our tests on five chlorides and bromides, the gap in r²SCAN with a U was up to 1.5 eV too narrow. We have tested no fluoride, whose gap may be several eV too narrow.", "r²SCAN+U can choose the wrong magnetic order, or give one to a crystal that really has none."], "caution": "Some of these results are doubtful; see the notes after them.", "values": {"surface_energy_J_per_m2": 0.38, "ionisation_energy_eV": 5.74, "electron_affinity_eV": 1.78, "ionisation_energy_hse06_eV": 6.69, "electron_affinity_hse06_eV": 1.39, "gap_at_face_eV": 3.96, "tensile_surface_stress_averaged_over_directions_N_per_m": -0.2, "outer_atoms_move_out_from_slab_middle_A": {"Rb": -0.46}, "moment_within_spheres_of_topmost_atoms_μB": {"Fe": 4.06}, "their_moment_within_spheres_in_the_crystal_μB": {"Fe": 4.09}}, "structure": {"cell": {"a": 8.872}, "sites": [["Rb", "8c", 0.25, 0.25, 0.25], ["K", "4a", 0, 0, 0], ["Fe", "4b", 0.5, 0.5, 0.5], ["F", "24e", 0.2814, 0, 0]], "relaxed_in": "r²SCAN+U (U = 2.5 eV on Fe)", "starting_structure": "a measured one from the Crystallography Open Database", "slab": {"atoms": 100, "thickness_A": 22.2, "surface_cell": {"a": 8.87, "b": 8.87, "gamma": 90.0}}}, "ground_state": {"method": "r²SCAN+U", "program": "dft", "energy_above_hull_meV_per_atom": 0, "magnetic_order": "ferromagnetic", "kind_of_order_is_decided_in_this_method": false}, "notes_on_the_results": {"notes": ["Relaxed in a learned potential, the crystal itself gains a little by distorting, which may have lowered this surface energy by up to 0.04 J/m².", "Another cut of this face gives 0.42 J/m², as the mean of its two sides.", "The remaining notes are on the crystal's structure and ground state.", "The magnetic order is undecided, since the lowest states are too close to rank with confidence.", "The gap depends on the order: in r²SCAN+U and on the same k-points, another state, with opposed spins and no net moment, has a gap that is 0.12 eV wider."]}, "run_times": {"this_property": ["The learned potential PET-OMat, first guess at the structure, which DFT may not use (10 atoms): 9 s on 4 vCPUs (Intel Xeon).", "The learned potential PET-OMat, screening and relaxations of candidate slabs, 3 runs (at most 96 atoms): from 81 s (1 face) to 4.7 min (7 faces) on 16 vCPUs (AMD EPYC), summing to 8.1 min.", "r²SCAN+U relaxation in a fixed cell, 6 runs (spin-polarised, cell with vacuum): from 48 s (40 atoms, 6 k-points, 5 steps) to 2.6 min (100 atoms, 4 k-points, 5 steps) on 16 vCPUs, summing to 7.4 min.", "r²SCAN+U single point, 9 runs (spin-polarised, cell with vacuum): from 22 s (40 atoms, 12 k-points) to 74 s (60 atoms, 8 k-points) on 16 vCPUs, summing to 6.4 min.", "r²SCAN+U single point, 2 runs (4 k-points, spin-polarised, cell with vacuum): 42 s (30 atoms) and 77 s (40 atoms) on 4 vCPUs (Intel Xeon).", "r²SCAN+U single point, 5 runs (spin-polarised): from 10 s (10 atoms, 96 k-points) to 45 s (20 atoms, 40 k-points) on 4 vCPUs, summing to 1.8 min.", "r²SCAN+U single point (60 atoms, 9 k-points, spin-polarised, cell with vacuum): 4 s on one H100 GPU.", "r²SCAN+U single point with band energies, 4 runs (spin-polarised, cell with vacuum): from 51 s (50 atoms, 16 k-points, bands at 10 k-points) to 2.4 min (100 atoms, 9 k-points, bands at 16 k-points) on 16 vCPUs, summing to 7.3 min.", "r²SCAN+U single point with band energies, 2 runs (10 atoms, bands at 1 k-point, spin-polarised): 8 s (3×3×3 k-mesh) and 11 s (4×4×4 k-mesh) on 4 vCPUs (Intel Xeon).", "HSE06 single point with band energies (10 atoms, 3×3×3 k-mesh, bands at 2 k-points, spin-polarised): 14 s on 16 vCPUs (Intel Xeon).", "HSE06 single point, 4 runs (4 k-points, spin-polarised, cell with vacuum): from 57 s (30 atoms) to 3.3 min (40 atoms) on 16 vCPUs, summing to 8.0 min.", "r²SCAN+U relaxation in a fixed cell (30 atoms, 9 k-points, spin-polarised, cell with vacuum, 4 steps): 62 s on 4 vCPUs (Intel Xeon Platinum 8488C).", "r²SCAN+U relaxation in a fixed cell (60 atoms, 4 k-points, spin-polarised, cell with vacuum, 5 steps): 51 s on 16 vCPUs (AMD EPYC).", "Together these used 11 vCPU-hours and 4 s of an H100.", "These runs were for 4 cuts of its faces together."]}}